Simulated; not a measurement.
{"formula": "Zn3TeO6", "space_group": "R-3", "property": "spin–orbit splittings at the band edges", "method": {"name": "r²SCAN with spin–orbit coupling", "program": "dft", "known_error": "In our tests on 11 semiconductors with no atom heavier than tellurium, r²SCAN's split-off energies were typically 5% under the measured ones (in Carrier and Wei, arXiv:cond-mat/0403409), while its gaps are usually too narrow, and its spin splittings have had only one test against measurement (Sakano et al., arXiv:1205.3005)."}, "notes": ["The bands, and so the gap, were made self-consistent with spin–orbit coupling, with no atom moved.", "The crystal has an inversion, which with time reversal keeps every level twofold, so no band's spins are split.", "Coordinates of k are in the reciprocal axes of the conventional cell.", "The remaining notes are on the crystal's structure and ground state.", "The gap of an oxide of Zn, Cd, In or tetravalent Sn in r²SCAN is often half the real one."], "caution": "The crystal's structure or ground state is in some doubt; see the notes after the results.", "structure": {"cell": {"a": 8.585, "c": 10.537}, "sites": [["Zn", "18f", 0.0383, 0.26, 0.2168], ["Te", "3a", 0, 0, 0], ["Te", "3b", 0, 0, 0.5], ["O", "18f", 0.0238, 0.1862, 0.8853], ["O", "18f", 0.0334, 0.2029, 0.4013]], "relaxed_in": "r²SCAN", "starting_structure": "a calculated one from the Alexandria database"}, "values": {"r²SCAN_gap_without_the_coupling_eV": 2.12, "r²SCAN_gap_with_the_coupling_eV": 2.12, "valence_top_at": "zone-boundary point k = (0, 0.5, 1)", "conduction_bottom_at": "Γ", "valence_spin_splitting_meV": 0, "valence_spin_splitting_coefficient_α_eV_Å": 0, "conduction_spin_splitting_meV": 0, "conduction_spin_splitting_coefficient_α_eV_Å": 0}, "ground_state": {"method": "r²SCAN", "program": "dft", "energy_above_hull_meV_per_atom": 30, "magnetic_order": "none"}, "notes_on_the_results": {"notes": ["Without the coupling, neither edge is a threefold level that lies clear of the other bands, so no split-off energy is given.", "The remaining notes are on the crystal's structure and ground state.", "The crystal lies 30 meV per atom above another structure of this formula, one built by analogy with a form of Zn₂CoTeO₆, in space group C2/c.", "Another structure of this formula, a measured one (COD 2211529) in space group C2/c, lies 24 meV per atom below the crystal."]}, "run_times": {"this_property": ["r²SCAN+SOC single point with band energies (20 atoms, 54 k-points, with a search for the band edges over many further k-points): 21 s on 16 vCPUs (Intel Xeon)."]}}